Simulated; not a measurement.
{"about": "The threshold displacement energy is the least kinetic energy that one atom of a crystal has to be given for a defect to be left behind. It decides which ions and electrons damage the crystal in plasma etching, ion implantation and electron microscopy, and it depends strongly on the direction of the kick.", "case": "S, bonded to 3 W, in WS2 (2H structure), kicked in one direction (random direction 5, along [−1 0.04 0.96 0.42], 4° from pointing at a bonded neighbour)", "series": ["Displacing S, bonded to 3 W, in WS2 (2H structure), as the kick's direction (indexed in hexagonal axes) changes", "Displacing an atom X, bonded to 3 A, in crystals AX2 of the 2H structure, with the kick's direction fixed (random direction 5, along [−1 0.04 0.96 0.42], 4° from pointing at a bonded neighbour), as the crystal changes"], "method": "Born–Oppenheimer molecular dynamics in r²SCAN, in VASP (plane waves to 300 eV, the PAW files W_sv, S, the Γ point alone, no spin, and Gaussian smearing of 0.1 eV), in a cell of 150 atoms at the lattice constants of r²SCAN+rVV10. One atom of the relaxed crystal is given the kick, and our own velocity Verlet integrator moves the atoms on VASP's forces. Friction on the half of the atoms that lie farthest from the kick stands in for the rest of the crystal. A trajectory ends once every atom is back on a site of its own element, though not necessarily its first one, or once the damage has stopped changing. What is left is then relaxed, and counts as damage if an atom is still out of place and the cell lies over 0.5 eV above the perfect one. The kick is raised in strides of 20%, or more while no atom gets far, and the first stride that leaves damage is halved. Where an atom first went over 1.8 bonds and came back, at under two thirds of the threshold, the kicks 9.5% on either side are tried too. This is the bulk crystal, in which the next layer stops an atom that would leave a monolayer.", "limits": "The nuclei are classical and start at rest, with no thermal or zero-point motion, which would blur the threshold. The electrons stay in their lowest state without spin, so excited states and doping play no part. The cell as a whole is neutral, though a vacancy and an interstitial in it can take opposite charges. Damage counts as lasting if it's still there at the end, however small the barrier to its healing, so much of it may not survive at room temperature. A stronger kick doesn't always leave more damage, and a narrow window of damage can be missed between the kicks that were tried, or below them.", "tests_of_the_method": "The cell's size, the friction and the rules for ending a trajectory were tested without DFT, on 180 thresholds in eight classical models of Si, diamond, SiC, GaN, CdTe, quartz and MgO, against longer runs in cells of about 4,000 atoms with no friction, and with the damage relaxed in both. Of the thresholds for any damage, 60% were the same and 86% within 20%, but 8% differed by over a factor of 1.5, and those for a vacancy and an interstitial did about as well. In the same models a search in steps of 9.5% found a lower window of damage in a tenth of the cases, a median 30% lower. The PAW files' errors at short range are from two free atoms' energy in r²SCAN, in VASP at 400 eV, less that with all electrons, in PySCF. Of 24 relaxed vacancy–interstitial pairs that were drawn at random (in Al2O3, AlN, GaAs, Ge, MgO, Si3N4, SiC, SiGe, SiO2), and run for 0.5 ps at about 250 K, 24 lasted. ", "lab_check": "In crystals of this sort these thresholds haven't been checked against measurements. In oxides, the same method's least thresholds for O came out 60% and 72% under two measured ones.", "crystal_in_r²SCAN": {"name": "WS2 (2H structure)", "axes_in_which_directions_are_indexed_Å": {"a": [3.173, 0.0, 0.0], "b": [-1.587, 2.748, 0.0], "c": [0.0, 0.0, 12.453]}, "volume_per_atom_Å³": 18.1, "masses_Da": {"W": 183.84, "S": 32.06}, "shortest_distance_between_the_supercell's_images_Å": 15.0, "the_struck_atom's_bonds_Å": {"W": [2.41, 2.41, 2.41]}, "note": "The cell, and so its axes and volume, are r²SCAN+rVV10's.", "the_struck_atom's_Bader_charge": -0.68, "mean_Bader_charges": {"W": 1.37, "S": -0.68}}, "direction": {"name": "random direction 5, along [−1 0.04 0.96 0.42], 4° from pointing at a bonded neighbour", "unit_vector": [-0.637, -0.338, 0.693], "atoms_near_its_line": [{"element": "W", "ahead_Å": 0.38, "aside_Å": 2.38}, {"element": "W", "ahead_Å": 0.46, "aside_Å": 2.36}, {"element": "S", "ahead_Å": 2.16, "aside_Å": 2.25}, {"element": "W", "ahead_Å": 2.4, "aside_Å": 0.16}, {"element": "S", "ahead_Å": 4.1, "aside_Å": 1.73}, {"element": "S", "ahead_Å": 4.18, "aside_Å": 1.52}]}, "threshold_displacement_energy_in_r²SCAN": {"for_any_lasting_damage": {"eV": 16.4, "between_eV": [15.7, 17.2]}, "for_a_vacancy_and_an_interstitial": {"eV": 16.4, "between_eV": [15.7, 17.2]}, "about": "Each is the middle of the two kicks that it lies between. The second needs an empty site: one that is left over when as many sites as possible are each given an atom of their own, within 0.8 of their shortest bond, or 0.65 for an atom of another element that has a nearer site. The second is usually sought up to three times the first, or 153 eV. The first also counts switched bonds and swapped atoms, if they cost over 0.5 eV. Either counts damage among any of the crystal's elements, and not only the struck one."}, "kicks_tried_in_r²SCAN": [{"kick_eV": 6.91, "outcome": "no damage: the crystal healed", "farthest_move_of_the_struck_atom_Å": 1.12, "most_kinetic_energy_of_another_atom_eV": 2.3, "fs": 208, "steps": 66, "drift_in_energy_as_percent_of_the_kick": 0.8}, {"kick_eV": 9.95, "outcome": "no damage: the crystal healed", "farthest_move_of_the_struck_atom_Å": 1.55, "most_kinetic_energy_of_another_atom_eV": 3.5, "fs": 325, "steps": 109, "drift_in_energy_as_percent_of_the_kick": 1.5}, {"kick_eV": 14.3, "outcome": "no damage: the crystal healed", "farthest_move_of_the_struck_atom_Å": 2.29, "most_kinetic_energy_of_another_atom_eV": 5.2, "fs": 321, "steps": 106, "drift_in_energy_as_percent_of_the_kick": 0.3}, {"kick_eV": 15.7, "outcome": "no damage: the crystal healed", "farthest_move_of_the_struck_atom_Å": 2.56, "most_kinetic_energy_of_another_atom_eV": 5.8, "fs": 344, "steps": 112, "drift_in_energy_as_percent_of_the_kick": -1.3}, {"kick_eV": 17.2, "outcome": "damage (empty sites: 1 S; atoms between sites or sharing one: 1 S)", "farthest_move_of_the_struck_atom_Å": 6.19, "most_kinetic_energy_of_another_atom_eV": 6.4, "stored_energy_eV": 6.59, "fs": 992, "steps": 214, "drift_in_energy_as_percent_of_the_kick": 1.3}], "course_of_the_weakest_damaging_kick_in_r²SCAN": {"kick_eV": 17.2, "columns": ["fs", "the struck atom's distance from its site, Å", "its kinetic energy, eV", "the cell's potential energy, eV"], "rows": [[4.48, 0.45, 14.72, 2.43], [5.68, 0.56, 12.77, 4.34], [8.42, 0.77, 6.06, 10.78], [11.9, 0.88, 0.07, 15.04], [17.39, 0.68, 6.88, 4.05], [26.66, 0.14, 9.43, 1.96], [39.36, 0.92, 6.68, 6.29], [58.39, 1.89, 2.88, 11.25], [87.58, 2.74, 0.62, 13.73], [135.36, 3.27, 0.73, 14.59], [196.19, 4.58, 0.6, 13.27], [297.05, 4.85, 0.04, 13.27], [445.55, 5.3, 0.15, 11.4], [663.19, 5.65, 0.1, 10.19], [992.3, 5.06, 0.01, 9.09]], "highest_potential_energy": {"eV": 15.04, "as_percent_of_the_kick": 87, "fs": 11.9, "the_struck_atom's_distance_from_its_site_Å": 0.88}, "most_kinetic_energy_of_another_atom": {"element": "W", "eV": 6.44, "fs": 20.7}, "closest_approaches_Å": {"S–S": 1.77, "S–W": 1.58, "W–W": 2.53}, "error_of_the_PAW_files_for_two_free_atoms_that_close_as_percent_of_the_kick": {"S–S": -0.7, "S–W": -1.2}}, "what_it_leaves_in_r²SCAN": {"kick_eV": 17.2, "the_struck_atom_ends": "between sites, 5.2 Å from its start", "empty_sites": [{"element": "S", "from_the_struck_atom's_site_Å": 0.0}], "atoms_out_of_place": 1, "those_atoms": [{"atom": "the struck S (number 2)", "moved_Å": 5.16, "nearest_site": "S", "from_that_site_Å": 1.45, "from_the_nearest_empty_site_or_its_periodic_image_Å": 5.16, "neighbours_Å": [["S", 1.89], ["S", 2.44]]}], "atoms_that_took_a_like_atom's_site": 0, "stored_energy_eV": 6.59, "stored_as_percent_of_the_kick": 38}, "energies_by_method": {"about": "Single points in VASP, without spin, on the r²SCAN structures from the kick of 17.2 eV, each less the perfect cell's energy in the same method. They show how far the methods agree on the energies behind the threshold, and aren't thresholds themselves.", "potential_energy_of_its_highest_frame": {"r²SCAN": {"eV": 15.04}, "PBEsol": {"eV": 14.74, "percent_over_r²SCAN": -2.0}, "RPBE": {"eV": 15.17, "percent_over_r²SCAN": 0.9}, "HSE06": {"eV": 14.98, "percent_over_r²SCAN": -0.4}, "with_other_settings": {"r²SCAN on four k-points": {"eV": 15.04, "percent_over_r²SCAN": 0.0}}, "the_methods_agree_on_its_sign": true}, "energy_stored_in_the_relaxed_damage": {"r²SCAN": {"eV": 6.59}, "PBEsol": {"eV": 6.1, "percent_over_r²SCAN": -7.4}, "RPBE": {"eV": 6.43, "percent_over_r²SCAN": -2.5}, "HSE06": {"eV": 6.65, "percent_over_r²SCAN": 1.0}, "with_other_settings": {"r²SCAN on four k-points": {"eV": 6.59, "percent_over_r²SCAN": 0.0}}, "the_methods_agree_on_its_sign": true}, "spin": "In r²SCAN, a start from parallel moments on the atoms around the damage finds no lower state with spin."}, "projectiles_from_r²SCAN's_threshold_for_any_damage": {"about": "The least energy with which each could hand a free atom of this element 16.4 eV, in one head-on collision. These aren't a real ion's thresholds: it loses energy on its way in and pushes on several atoms at once, but in a compound can hand on more by way of another element's atom.", "ions_eV": {"H": 139.0, "He": 41.6, "B": 21.7, "F": 17.5, "Ar": 16.6, "As": 19.5, "Xe": 26.0}, "electron_keV": 200.0}, "structures": {"about": "Lengths are in Å, positions are Cartesian, and atoms are counted from 0.", "primitive_cell": {"symbols": ["W", "W", "S", "S", "S", "S"], "cell": [[3.1731, 0.0, 0.0], [-1.5865, 2.748, 0.0], [0.0, 0.0, 12.4532]], "positions": [[0.0, 1.832, 3.1133], [1.5865, 0.916, 9.3399], [0.0, 1.832, 7.7764], [1.5865, 0.916, 4.6768], [1.5865, 0.916, 1.5498], [0.0, 1.832, 10.9034]]}, "struck_atom_of_the_primitive_cell": 2, "supercell_in_primitive_vectors": [[3, 2, -1], [2, 3, 1], [5, 0, 0]], "struck_atom_of_the_supercell": {"number": 2, "starts_at": [0.0, 1.832, 7.779]}, "supercell_after_the_kick_of_17.2_eV": {"symbols": ["W", "W", "S", "S", "S", "S", "W", "W", "S", "S", "S", "S", "W", "W", "S", "S", "S", "S", "W", "W", "S", "S", "S", "S", "W", "W", "S", "S", "S", "S", "W", "W", "S", "S", "S", "S", "W", "W", "S", "S", "S", "S", "W", "W", "S", "S", "S", "S", "W", "W", "S", "S", "S", "S", "W", "W", "S", "S", "S", "S", "W", "W", "S", "S", "S", "S", "W", "W", "S", "S", "S", "S", "W", "W", "S", "S", "S", "S", "W", "W", "S", "S", "S", "S", "W", "W", "S", "S", "S", "S", "W", "W", "S", "S", "S", "S", "W", "W", "S", "S", "S", "S", "W", "W", "S", "S", "S", "S", "W", "W", "S", "S", "S", "S", "W", "W", "S", "S", "S", "S", "W", "W", "S", "S", "S", "S", "W", "W", "S", "S", "S", "S", "W", "W", "S", "S", "S", "S", "W", "W", "S", "S", "S", "S", "W", "W", "S", "S", "S", "S"], "cell": [[6.3462, 5.4959, -12.4532], [1.5865, 8.2439, 12.4532], [15.8654, 0.0, 0.0]], "positions": [[0.0, 1.83, 3.05], [1.52, 0.93, 9.51], [4.31, 4.32, 6.43], [1.61, 0.94, 4.6], [1.55, 0.88, 1.48], [-0.04, 1.81, 11.08], [3.17, 1.8, 2.97], [4.73, 0.91, 9.46], [3.08, 1.88, 7.99], [4.75, 0.96, 4.59], [4.78, 0.88, 1.46], [3.14, 1.71, 11.11], [1.56, 4.59, 2.97], [3.08, 3.6, 9.67], [1.59, 4.46, 7.99], [3.13, 3.64, 4.41], [3.16, 3.66, 1.4], [1.47, 4.61, 11.11], [6.35, 1.83, 3.02], [7.92, 0.9, 9.39], [6.3, 1.87, 7.91], [7.91, 0.94, 4.63], [7.96, 0.89, 1.51], [6.37, 1.75, 11.04], [4.77, 4.59, 2.94], [6.39, 3.62, 9.57], [4.71, 4.55, 8.26], [6.35, 3.67, 4.52], [6.38, 3.65, 1.43], [4.77, 4.58, 11.13], [3.17, 7.33, 3.02], [4.75, 6.47, 9.56], [3.19, 7.26, 7.9], [4.77, 6.41, 4.53], [4.76, 6.45, 1.44], [3.11, 7.38, 11.03], [9.52, 1.83, 3.09], [11.12, 0.91, 9.35], [9.5, 1.84, 7.82], [11.1, 0.93, 4.67], [11.12, 0.91, 1.55], [9.54, 1.81, 10.93], [7.95, 4.58, 3.02], [9.52, 3.66, 9.4], [7.88, 4.56, 7.9], [9.5, 3.67, 4.64], [9.56, 3.65, 1.51], [8.01, 4.59, 11.03], [6.35, 7.34, 3.03], [7.93, 6.41, 9.43], [6.3, 7.28, 7.9], [7.91, 6.4, 4.61], [7.96, 6.43, 1.5], [6.4, 7.38, 11.02], [4.76, 10.08, 3.1], [6.35, 9.16, 9.39], [4.76, 10.06, 7.81], [6.34, 9.14, 4.64], [6.35, 9.2, 1.52], [4.75, 10.1, 10.92], [12.69, 1.83, 3.11], [14.34, 0.95, 9.44], [12.78, 1.83, 7.83], [14.3, 0.93, 4.65], [14.26, 0.9, 1.53], [12.69, 1.8, 10.95], [11.11, 4.58, 3.1], [12.71, 3.64, 9.39], [11.11, 4.55, 7.82], [12.7, 3.67, 4.66], [12.68, 3.66, 1.54], [11.12, 4.58, 10.94], [9.52, 7.33, 3.09], [11.11, 6.4, 9.36], [9.49, 7.31, 7.82], [11.1, 6.41, 4.67], [11.12, 6.41, 1.55], [9.55, 7.34, 10.93], [7.93, 10.08, 3.11], [9.52, 9.16, 9.36], [7.92, 10.09, 7.82], [9.52, 9.15, 4.67], [9.53, 9.17, 1.55], [7.94, 10.09, 10.93], [6.35, 12.83, 3.11], [7.92, 11.93, 9.39], [6.39, 12.9, 7.83], [7.94, 11.92, 4.67], [7.92, 11.91, 1.55], [6.32, 12.83, 10.94], [14.27, 4.58, 3.08], [15.85, 3.59, 9.52], [14.34, 4.49, 7.86], [15.89, 3.67, 4.6], [15.81, 3.65, 1.47], [14.25, 4.59, 10.98], [12.69, 7.33, 3.11], [14.28, 6.39, 9.37], [12.7, 7.3, 7.79], [14.29, 6.4, 4.65], [14.26, 6.42, 1.54], [12.69, 7.33, 10.91], [11.11, 10.08, 3.12], [12.69, 9.15, 9.33], [11.09, 10.09, 7.79], [12.69, 9.16, 4.68], [12.69, 9.16, 1.56], [11.11, 10.07, 10.91], [9.52, 12.82, 3.09], [11.09, 11.92, 9.37], [9.48, 12.92, 7.86], [11.11, 11.93, 4.66], [11.11, 11.89, 1.54], [9.51, 12.79, 10.98], [15.87, 7.33, 3.08], [17.43, 6.39, 9.46], [15.89, 7.28, 7.83], [17.47, 6.38, 4.59], [17.43, 6.45, 1.46], [15.82, 7.35, 10.94], [14.28, 10.08, 3.12], [15.86, 9.15, 9.35], [14.28, 10.07, 7.78], [15.87, 9.15, 4.66], [15.86, 9.18, 1.54], [14.27, 10.07, 10.9], [12.7, 12.83, 3.08], [14.27, 11.9, 9.35], [12.67, 12.87, 7.83], [14.27, 11.92, 4.66], [14.29, 11.89, 1.55], [12.69, 12.77, 10.94], [17.45, 10.08, 3.1], [19.03, 9.15, 9.39], [17.46, 10.05, 7.79], [19.04, 9.13, 4.64], [19.03, 9.2, 1.52], [17.43, 10.09, 10.91], [15.87, 12.82, 3.1], [17.45, 11.91, 9.34], [15.85, 12.84, 7.79], [17.45, 11.91, 4.67], [17.46, 11.91, 1.55], [15.87, 12.79, 10.91], [19.04, 12.83, 3.12], [20.63, 11.92, 9.35], [19.05, 12.83, 7.78], [20.63, 11.9, 4.67], [20.62, 11.92, 1.55], [19.03, 12.82, 10.9]]}}, "run_times": ["r²SCAN+rVV10 relaxation of the crystal's own cell in VASP (6 atoms): 355 s on 16 vCPUs (AMD EPYC).", "r²SCAN relaxation in VASP (150 atoms): 372 s on 32 vCPUs (AMD EPYC).", "a leg of a r²SCAN trajectory in VASP, 6 runs (150 atoms): 465 to 7,256 s each on 32 vCPUs (AMD EPYC, Intel Xeon).", "r²SCAN relaxation after a trajectory, in VASP (150 atoms): 344 s on 32 vCPUs (Intel Xeon).", "single points in VASP (r²SCAN, PBEsol, RPBE), 3 runs (150 atoms): 220 to 285 s each on 32 vCPUs (AMD EPYC).", "single point in VASP (r²SCAN), 4 runs (150 atoms): 188 to 930 s each on 32 vCPUs (AMD EPYC).", "single points in VASP (r²SCAN, HSE06), 3 runs (150 atoms): 2,856 to 3,292 s each on 32 vCPUs (AMD EPYC).", "r²SCAN single point in VASP, with Bader's charges by critic2 (150 atoms): 208 s on 32 vCPUs (Intel Xeon)."]}